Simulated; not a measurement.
{"formula": "TaNb6Ru", "space_group": "I4/mmm", "property": "orbital make-up of the electronic states", "method": {"name": "r²SCAN, with Löwdin's projections of the states", "program": "our DFT code", "known_error": "In our tests on 61 crystals, our DFT code and VASP agreed within 0.05 eV on a centre and 1 point on a share nine times in ten, but another choice of orbitals often changes a share by 10 to 60% of itself, and typically moves a centre by 0.1 eV, or by 0.3 for an early metal's d and 0.7 for a metal's p."}, "notes": ["Our DFT code projects the states on free atoms' orbitals, made orthogonal by Löwdin's method, and our own script averages over energy, so counts and shares are approximate.", "A shell's centre is the mean energy of the middle 80% of its filled states, over all its element's atoms, and its marks are the means around their 10% and 90% points. Its count includes its share of the bonds, so a formally empty shell has one too.", "Energies are from the Fermi level, and states are counted down to −12 eV, or −17 for Ta 5d and Nb 4d. A shell may have gaps between its marks, so its centre is a mean and needn't be a level. Weight in a distant band can pull a mark far out, and the centre too.", "Densities of states are of both spins, and are converged to about 5%, except beside narrow peaks and in dips. Those at the Fermi level are averaged over about 0.1 eV, so beside a steep edge they take in its tail.", "The rest of the states lies in shells that aren't named, such as most elements' outer s, or in no orbital, as between the atoms. Most metals' empty p shells aren't projected on, so their neighbours' counts and shares take in part of that weight.", "These states are calculated without spin–orbit coupling, which would split Ta 5d."], "values": {"filled_shells": {"Ta 5d": {"electrons_per_atom": 4.0, "centre_eV": -1.82, "lower_mark_eV": -3.7, "upper_mark_eV": -0.3}, "Nb 4d": {"electrons_per_atom": 4.2, "centre_eV": -1.88, "lower_mark_eV": -3.7, "upper_mark_eV": -0.4}, "Ru 4d": {"electrons_per_atom": 7.2, "centre_eV": -2.68, "lower_mark_eV": -3.9, "upper_mark_eV": -1.0}}, "states_at_the_fermi_level_per_eV_per_atom": 0.8, "mean_states_per_eV_per_atom_in_ranges_from_the_fermi_level": {"−1.5 to 0 eV": 1.25, "−0.3 to 0 eV": 0.99, "0 to 0.3 eV": 0.64, "0 to 1.5 eV": 0.68}, "shares_at_the_fermi_level_percent": {"Nb 4d": 64, "Ta 5d": 14, "Ru 4d": 5, "the rest": 16}, "states_at_the_fermi_level_per_eV_per_atom_of_its_element": {"Ta 5d": 0.91, "Nb 4d": 0.68, "Ru 4d": 0.32}}, "structure": {"cell": {"a": 4.606, "c": 13.072}, "sites": [["Ta", "2a", 0, 0, 0], ["Nb", "4e", 0, 0, 0.246], ["Nb", "8g", 0, 0.5, 0.1228], ["Ru", "2b", 0, 0, 0.5]], "relaxed_in": "r²SCAN", "starting_structure": "a calculated one from the Alexandria database"}, "ground_state": {"method": "r²SCAN", "program": "our DFT code", "energy_above_hull_meV_per_atom": 29, "magnetic_order": "none"}, "notes_on_the_results": {"notes": ["Within 1.5 eV of the Fermi level the density of states, per eV and atom and averaged over about 0.1 eV, is highest (1.74) at −0.60 eV. Within 1.5 eV of the Fermi level it is lowest (0.55) at +0.65 eV."]}, "run_times": {"this_property": ["Our DFT code, r²SCAN single point with density of states (8 atoms, 8×8×8 k-mesh, 15×15×15 k-mesh for the density of states): 16 s on 16 vCPUs (AMD EPYC)."]}}